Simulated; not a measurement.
{"formula": "Ti6RhAl2", "space_group": "P-62m", "property": "relaxed structure and formation energy", "method": {"name": "r²SCAN", "program": "dft", "known_error": "On alloys and other crystals with few anions or none in our tests, it missed measured formation enthalpies by 0.05 eV per atom and volumes by 1.5% on average. Its competing phases and elements may have used any of our builds. Put on one zero, their energies agreed within 0.13 meV per atom in nine of ten, but about one magnetic run in fifty ended in another state."}, "notes": ["A learned potential took the relaxation's first steps, and DFT finished it. No distortion of lower symmetry was looked for, except any that an order of spins or orbitals brings, so the crystal may be unstable against one.", "The hull is built from a list of measured and predicted phases of these elements, in the same method. Most of those were relaxed by a learned potential and then loosely by DFT, which in a few left the potential's cell as it was.", "In our tests the cohesive energies of 22 transition metals missed by 0.4 eV per atom on average, and a compound carries its elements' errors in proportion.", "The states at the Fermi level are averaged over about 0.1 eV.", "A label such as Ti1 counts that element's sites, in the structure's order.", "The formation energy is relative to ω-Ti (lower in r²SCAN than its usual form), fcc Rh and fcc Al.", "Our list of phases has no other structure of this formula, so none was compared."], "caution": "Some of these results are doubtful; see the notes after them.", "structure": {"cell": {"a": 7.539, "c": 3.047}, "sites": [["Ti", "3f", 0.3955, 0, 0], ["Ti", "3g", 0.7321, 0, 0.5], ["Rh", "1a", 0, 0, 0], ["Al", "2d", "1/3", "2/3", 0.5]], "relaxed_in": "r²SCAN", "before_relaxation": {"source": "a calculated one from the Alexandria database", "space_group": "P-62m", "cell": {"a": 7.55, "c": 3.035}, "sites": [["Ti", "3f", 0.3945, 0, 0], ["Ti", "3g", 0.7271, 0, 0.5], ["Rh", "1a", 0, 0, 0], ["Al", "2d", "1/3", "2/3", 0.5]]}}, "values": {"formation_energy_eV_per_atom": -0.399, "energy_above_hull_meV_per_atom": 67, "cohesive_energy_eV_per_atom": 4.92, "band_gap_eV": 0.0, "states_at_fermi_level_per_eV_per_atom": 0.9, "unenhanced_sommerfeld_coefficient_mJ_per_K2_per_mol_of_atoms": 2.11, "density_g_per_cm3": 4.92, "volume_Å3_per_atom": 16.66, "magnetic_order": "antiferromagnetic", "kind_of_order_is_decided_in_this_method": true, "net_moment_μB_per_formula_unit": 0.0, "dimensions_of_bonding": 3, "is_polar": false, "nearest_neighbours_Å": {"Ti–Rh": 2.53, "Ti–Al": 2.77}, "neighbours": {"Ti1": "4 Al at 2.77 Å, 8 Ti (2 at 2.96, 4 at 3.04 and 2 at 3.05 Å) and 1 Rh at 2.98 Å", "Ti2": "2 Rh at 2.53 Å (74° apart), 2 Al at 2.79 Å and 8 Ti (2 at 2.96, 4 at 3.04 and 2 at 3.05 Å)", "Rh": "9 Ti (6 at 2.53 and 3 at 2.98 Å) and 2 Rh at 3.05 Å", "Al": "9 Ti (6 at 2.77 and 3 at 2.79 Å) and 2 Al at 3.05 Å"}, "lowest_mixture_of_other_formulas": [{"formula": "Ti3Al", "space_group": "P6_3/mmc", "share_of_atoms": 0.622, "formation_energy_eV_per_atom": -0.296, "structure_is_from": "the Materials Project"}, {"formula": "Ti13Rh8Al9", "space_group": "R3m", "share_of_atoms": 0.222, "formation_energy_eV_per_atom": -0.801, "structure_is_by_analogy": true}, {"formula": "Ti2Rh", "space_group": "I4/mmm", "share_of_atoms": 0.156, "formation_energy_eV_per_atom": -0.667, "structure_is_from": "the Materials Project"}], "energy_above_that_mixture_meV_per_atom": 67}, "notes_on_the_results": {"notes": ["Only some starts reach its moments, and DFT often gives such a metal moments that the real one lacks, so this one's may not be real.", "In its magnetic order, a distortion shifts atoms by up to 0.01 Å, which is averaged out in the structure that is given."]}, "run_times": {"relaxation_and_ground_state": ["The learned potential PET-MAD, first guess at the structure, which DFT may not use (9 atoms): 11 s on 4 vCPUs (AMD EPYC).", "r²SCAN single point, 15 runs (9 atoms): from 11 s (300 k-points, light settings) to 34 s (300 k-points, spin-polarised, light settings) on 4 vCPUs (AMD EPYC), summing to 5.7 min.", "r²SCAN single point, 6 runs (spin-polarised): from 15 s (9 atoms, 300 k-points, light settings) to 60 s (18 atoms, 392 k-points) on 16 vCPUs (AMD EPYC), summing to 3.0 min.", "r²SCAN relaxation, 2 runs (9 atoms, 300 k-points): 17 s (4 steps) and 24 s (5 steps) on 4 vCPUs (AMD EPYC).", "r²SCAN relaxation (18 atoms, 150 k-points, spin-polarised, 5 steps): 55 s on 16 vCPUs (AMD EPYC).", "r²SCAN single point with band energies (18 atoms, 392 k-points, bands at 151 k-points, spin-polarised): 3.1 min on 16 vCPUs (Intel Xeon).", "Together these used 2.3 vCPU-hours."]}}